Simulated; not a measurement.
{"formula": "Ca2MnNi3As4", "space_group": "P-4m2", "property": "magnetic moments under pressure", "method": {"name": "r²SCAN, from cells of slightly less and more volume with the shape and atoms relaxed, at 0 K", "program": "dft", "known_error": "In our tests of r²SCAN on three strongly magnetic metals, the net moment's fall with pressure was within 12% of the measured one in two of them, but three times too small in YFe₂, and in 29 crystals whose d ln m/d ln V was 1 or more, another meta-GGA found no magnetic order in half, and typically differed by a factor of two in the rest."}, "notes": ["The remaining notes are on the crystal's structure and ground state.", "r²SCAN can give a metal moments that are too large, or that the real one lacks, and can choose the wrong order."], "structure": {"cell": {"a": 4.142, "c": 9.829}, "sites": [["Ca", "2g", 0, 0.5, 0.2596], ["Mn", "1a", 0, 0, 0], ["Ni", "1b", 0.5, 0.5, 0], ["Ni", "2g", 0, 0.5, 0.6165], ["As", "1c", 0.5, 0.5, 0.5], ["As", "1d", 0, 0, 0.5], ["As", "2g", 0, 0.5, 0.8579]], "relaxed_in": "r²SCAN", "starting_structure": "a calculated one from the Alexandria database"}, "values": {"log_moment_slope_with_log_volume": 0.5, "hydrostatic_bulk_modulus_GPa": 96.3}, "ground_state": {"method": "r²SCAN", "program": "dft", "energy_above_hull_meV_per_atom": 34, "magnetic_order": "ferromagnetic"}, "notes_on_the_results": {"notes": ["With 2% less and more volume (steps of 0.02 in ln V), and the shape and atoms relaxed, in the same magnetic order, the pressure changes by +2.02 and −1.84 GPa, which is a bulk modulus of 96.3 GPa. Each 1% of volume changes a by 0.37% and c by 0.27%.", "The integral of the spin density's size, which is 0.47 μB per atom, changes by −1.00% when squeezed and by +1.00% when stretched, so d ln m/d ln V is 0.50. The net moment changes by −0.026 and +0.025 μB per formula unit."]}, "run_times": {"this_property": ["r²SCAN relaxation in a fixed cell, 5 runs (10 atoms, 576 k-points, spin-polarised): from 23 s (1 step) to 48 s (4 steps) on 16 vCPUs (AMD EPYC), summing to 3.0 min."]}}